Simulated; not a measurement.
{"formula": "La4NiAl3O12", "space_group": "I4/mmm", "property": "relaxed structure and formation energy", "method": {"name": "r²SCAN+U (U = 2.4 eV on Ni)", "program": "dft", "known_error": "On oxides and halides with a U in our tests, it missed measured formation enthalpies by 0.03 eV per atom and volumes by 1% on average. Its competing phases and elements may have used any of our builds. Put on one zero, their energies agreed within 0.13 meV per atom in nine of ten, but about one magnetic run in fifty ended in another state."}, "notes": ["A learned potential took the relaxation's first steps, and DFT finished it. No distortion of lower symmetry was looked for, except any that an order of spins or orbitals brings, so the crystal may be unstable against one.", "The hull is built from a list of measured and predicted phases of these elements, in the same method. Most of those were relaxed by a learned potential and then loosely by DFT, which in a few left the potential's cell as it was.", "The energies of the metals with a U, and of O₂, F₂ and Cl₂, each have a shift that is fitted to measured formation enthalpies.", "A label such as Al1 counts that element's sites, in the structure's order.", "The formation energy is relative to double hcp La, Ni's fitted energy, fcc Al and O₂'s fitted energy.", "Our list of phases has no other structure of this formula, so none was compared.", "In our tests on oxides, the gap in r²SCAN with a U missed measured ones by 0.5 eV on average, and was about as often too wide as too narrow.", "r²SCAN+U can choose the wrong magnetic order, or give one to a crystal that really has none.", "With a U, an order of the d orbitals can distort a crystal far more than it really does."], "caution": "Some of these results are doubtful; see the notes after them.", "structure": {"cell": {"a": 7.637, "c": 7.517}, "sites": [["La", "8f", 0.25, 0.25, 0.25], ["Ni", "2a", 0, 0, 0], ["Al", "2b", 0, 0, 0.5], ["Al", "4c", 0, 0.5, 0], ["O", "4d", 0, 0.5, 0.25], ["O", "4e", 0, 0, 0.2464], ["O", "8i", 0.2571, 0, 0], ["O", "8j", 0.253, 0.5, 0]], "relaxed_in": "r²SCAN+U (U = 2.4 eV on Ni)", "before_relaxation": {"source": "a calculated one from the Alexandria database", "space_group": "Im-3m", "cell": {"a": 7.655}, "sites": [["La", "8c", 0.25, 0.25, 0.25], ["Ni", "2a", 0, 0, 0], ["Al", "6b", 0, 0.5, 0.5], ["O", "12d", 0.25, 0, 0.5], ["O", "12e", 0.2559, 0, 0]]}}, "values": {"formation_energy_eV_per_atom": -3.365, "energy_above_hull_meV_per_atom": 34, "band_gap_eV": 0.73, "density_g_per_cm3": 6.72, "volume_Å3_per_atom": 10.96, "magnetic_order": "antiferromagnetic", "kind_of_order_is_decided_in_this_method": false, "net_moment_μB_per_formula_unit": 0.0, "dimensions_of_bonding": 3, "is_polar": false, "nearest_neighbours_Å": {"Ni–O": 1.85, "Al–O": 1.86, "La–O": 2.68}, "neighbours": {"La": "12 O (8 at 2.68 and 4 at 2.70 Å) [LaO₁₂ cuboctahedron]", "Ni": "6 O (2 at 1.85 and 4 at 1.96 Å) [NiO₆ octahedron]", "Al1 and Al2": "6 O at 1.86 to 1.93 Å [AlO₆ octahedron]", "O1 and O4": "2 Al at 1.88 to 1.93 Å (180° apart) and 4 La at 2.68 to 2.70 Å", "O2 and O3": "1 Ni at 1.85 to 1.96 Å, 1 Al at 1.86 to 1.91 Å (Ni–O–Al 180°) and 4 La at 2.68 to 2.70 Å"}, "shortest_distances_of_other_pairs_Å": {"La–Ni": 3.29, "La–Al": 3.29, "La–La": 3.76, "Ni–Al": 3.76, "Al–Al": 3.76}, "lowest_mixture_of_other_formulas": [{"formula": "LaAlO3", "space_group": "R-3c", "share_of_atoms": 0.75, "formation_energy_eV_per_atom": -3.706, "structure_is_from": "the Materials Project"}, {"formula": "LaNiO3", "space_group": "R-3c", "share_of_atoms": 0.25, "formation_energy_eV_per_atom": -2.478, "structure_is_from": "the Materials Project"}], "energy_above_that_mixture_meV_per_atom": 34}, "notes_on_the_results": {"notes": ["The lowest orders that were compared lie within 1 meV per magnetic atom of each other, so in this method the crystal would order only below about 10 K, if at all, unless other pairs of spins couple more strongly.", "The crystal's relaxation began in space group Im-3m with 20 atoms in the primitive cell, and didn't keep that symmetry.", "Through its 12 O, La shares faces with 6 La, 2 Ni and 6 Al, and corners with 12 La. Through its 6 O, Ni shares faces with 8 La, and corners with 6 Al. Through its 6 O, each Al shares faces with 8 La, and corners with 2 Ni and 4 Al (Al–O–Al 180°).", "The magnetic order is undecided, since the lowest states are too close to rank with confidence.", "Occupations of the d shells' natural orbitals, out of 1 for each spin, with U = 2.4 eV on Ni: Ni, majority 1.00 × 3, 0.99, 0.56 and minority 1.00 × 2, 0.99, 0.35, 0.25.", "The electrons with a U may settle in several states, and this is the lowest that a search found in this cell. The orbitals with a U have less symmetry than the starting structure, and the atoms were free to follow.", "Whether the band gap is direct is left open, since the calculated cell, of 40 atoms, is nearly 8 copies of a smaller one, whose bands it folds together."]}, "run_times": {"relaxation_and_ground_state": ["The learned potential PET-OMat, first guess at the structure, which DFT may not use (20 atoms): 10 s on 4 vCPUs (AMD EPYC).", "r²SCAN+U single point, 6 runs (20 atoms, 4×4×4 k-mesh, spin-polarised): 18 to 42 s each on 4 vCPUs (AMD EPYC), summing to 2.9 min.", "r²SCAN+U search for the lowest filling of the orbitals, 4 runs (spin-polarised, light settings): from 18 s (40 atoms, 8 k-points) to 57 s (20 atoms, 3×3×3 k-mesh) on 4 vCPUs (AMD EPYC), summing to 2.6 min.", "r²SCAN+U relaxation, 5 runs (spin-polarised): from 13 s (20 atoms, 6×6×6 k-mesh, 6 steps) to 23 s (40 atoms, 96 k-points, 2 steps) on 16 vCPUs (AMD EPYC), summing to 87 s.", "r²SCAN+U single point, 10 runs: from 9 s (20 atoms, 5×5×5 k-mesh, light settings) to 23 s (40 atoms, 3×3×3 k-mesh, spin-polarised, light settings) on 4 vCPUs (AMD EPYC), summing to 2.6 min.", "r²SCAN+U single point, 3 runs (spin-polarised): from 13 s (20 atoms, 6×6×6 k-mesh) to 25 s (40 atoms, 64 k-points, light settings) on 16 vCPUs (AMD EPYC), summing to 51 s.", "r²SCAN+U single point with band energies, 2 runs (40 atoms, 96 k-points, spin-polarised): 25 s (bands at 17 k-points) and 48 s (bands at 54 k-points) on 16 vCPUs (AMD EPYC).", "Together these used 89 vCPU-minutes."]}}